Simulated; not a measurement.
{"formula": "Zn3In2Te6", "space_group": "R3", "property": "spin–orbit splittings at the band edges", "method": {"name": "r²SCAN with spin–orbit coupling", "program": "dft", "known_error": "In our tests on 11 semiconductors with no atom heavier than tellurium, r²SCAN's split-off energies were typically 5% under the measured ones (in Carrier and Wei, arXiv:cond-mat/0403409), while its gaps are usually too narrow, and its spin splittings have had only one test against measurement (Sakano et al., arXiv:1205.3005)."}, "notes": ["The bands, and so the gap, were made self-consistent with spin–orbit coupling, with no atom moved.", "The remaining notes are on the crystal's structure and ground state.", "The gap in r²SCAN+rVV10 is typically 20 to 30% too narrow, by our tests.", "With spin–orbit coupling a gap in r²SCAN+rVV10 is usually too narrow, so it needn't be nearer the real one than the gap without."], "values": {"r²SCAN_gap_without_the_coupling_eV": 1.24, "r²SCAN_gap_with_the_coupling_eV": 0.97, "valence_top_at": "Γ", "conduction_bottom_at": "Γ", "valence_spin_splitting_meV": 0, "valence_spin_splitting_coefficient_α_eV_Å": 0.09, "conduction_spin_splitting_meV": 0, "conduction_spin_splitting_coefficient_α_eV_Å": 0.2}, "structure": {"cell": {"a": 7.488, "c": 21.419}, "sites": [["Zn", "9b", 0.0026, 0.3141, 0], ["In", "3a", 0, 0, 0.1635], ["In", "3a", 0, 0, 0.4965], ["Te", "3a", 0, 0, 0.2959], ["Te", "3a", 0, 0, 0.6279], ["Te", "3a", 0, 0, 0.949], ["Te", "9b", 0.0006, 0.296, 0.7892]], "relaxed_in": "r²SCAN+rVV10", "starting_structure": "a calculated one, made by putting other elements into a structure from the Materials Project or the Crystallography Open Database and relaxing it with the learned potential PET-OMat"}, "ground_state": {"method": "r²SCAN+rVV10", "program": "dft", "energy_above_hull_meV_per_atom": 19, "magnetic_order": "none"}, "notes_on_the_results": {"notes": ["Without the coupling, the valence edge at Γ has three levels within 3.0 meV. With it, the second pair of levels there lies 17 meV lower than the first, and the third 812 meV lower. The closest fit to one threefold level has a split-off energy of 803 meV. That doesn't count as a value, since without the coupling another level lies 813 meV lower, and the coupling here may be strong enough to mingle the two.", "Without the coupling, the conduction edge isn't a threefold level that lies clear of the other bands, so it gets no split-off energy.", "Spins at the valence edge: the band's two branches lie within 1 meV of each other. Near Γ they part by 2αk, with a linear coefficient α of 0.09 eV Å along [0 0 1] and next to nothing across it. The spins keep mostly to one axis, along [0 0 1]. Their component along it makes up 100% of their squared length, with each direction of k weighted by its splitting squared. Rashba's pattern makes up 0% of the spins' squared length, with the same weights.", "Spins at the conduction edge: the band's two branches lie within 1 meV of each other. Near Γ they part by 2αk, with a linear coefficient α of 0.20 eV Å in every direction. The spins mix Rashba's pattern with a radial one. Their component along any one axis makes up at most 39% of their squared length, with each direction of k weighted by its splitting squared. Rashba's pattern makes up 57% of the spins' squared length, with the same weights."]}, "run_times": {"this_property": ["r²SCAN single point, 2 runs (11 atoms): 9 s (3×3×3 k-mesh) and 26 s (5×5×5 k-mesh) on 4 vCPUs (AMD EPYC).", "r²SCAN single point with band energies, 2 runs (11 atoms, 3×3×3 k-mesh): 11 s (bands at 3 k-points) and 29 s (bands at 50 k-points) on 4 vCPUs (AMD EPYC).", "r²SCAN+SOC single point with band energies (11 atoms, 3×3×3 k-mesh, with a search for the band edges over many further k-points): 49 s on 16 vCPUs (AMD EPYC).", "Together these used 18 vCPU-minutes."]}}